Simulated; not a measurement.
{"series": "Sc(N(CH3)2)2* → Sc(N(CH3)2)* + N(CH3)2*, on the clean faces of conductors", "what_changes": "the face", "about": "These values are gathered from the members' own records, and the series may have further members that aren't given here. A pair of members is compared in the methods that have both. The methods disagree on it if two put it in opposite orders, each by more than any stated margin, and it's otherwise too close to tell if one is within that margin. Signs are counted likewise. A percentage is null where the mean size is within the margin. Agreement between methods doesn't show that they're right.", "quantities": [{"quantity": "the reaction's energy, in eV", "methods_and_checks": ["Plane-wave PAW DFT. rev-vdW-DF2 made the structures and vibrations, from starts that learned potentials proposed, and r²SCAN+rVV10, optB88-vdW and RPBE are single points on those structures. optB88-vdW is close kin to rev-vdW-DF2, so their agreement shows little, and RPBE has no dispersion, so it binds large fragments too weakly. A star marks what is adsorbed. Each fragment is alone in its cell on a clean face, where a film that grows is crowded and rough. Energies are electronic, with no zero-point energy unless they say so. Against 9 binding energies of H, O and small molecules on Ru, Rh and Ir, derived from measurements, the mean absolute error was 0.33 eV (29% of the mean size) in rev-vdW-DF2, 0.49 (43%) in r²SCAN+rVV10, 0.33 (29%) in optB88-vdW and 0.29 (25%) in RPBE. In rev-vdW-DF2, all of them were too strong. RPBE's error is mostly that of NH₃ and two alkanes, which it binds too weakly or not at all. In rev-vdW-DF2, 7 differences between them of over 0.2 eV (0.61 on average) were 25% off, and 100% had the right sign. So rev-vdW-DF2 missed our pass mark (0.2 eV and 25%, with differences under 50% off and 85% right in sign). Trends between faces are barely tested. No measured case had a halogen, a precursor or a large ligand, or was on Mo or a compound. In all 26 whole reactions that were checked against tabulated enthalpies (of metal halides, carbonyls and RuO₄), all four methods put the way from the gaseous precursor to the film too far uphill, by a mean 1.6 to 1.9 eV a molecule (47% to 57% of the mean size). Their spread doesn't show this error, and how it's shared among the steps is unknown."], "members": [{"member": "Al₃Sc(111)", "rev-vdW-DF2": 0.63, "r²SCAN+rVV10": 0.65, "optB88-vdW": 0.67, "RPBE": 0.64}, {"member": "ScSi(010)", "rev-vdW-DF2": 0.96, "r²SCAN+rVV10": 1.0, "optB88-vdW": 0.93, "RPBE": 0.73}], "agreement": {"margin": 0.05, "all methods but RPBE": {"on_each_member's_sign": {"agree": 2, "disagree": 0}, "on_each_pair's_order": {"agree": 1, "disagree": 0}}, "all methods": {"on_each_member's_sign": {"agree": 2, "disagree": 0}, "on_each_pair's_order": {"agree": 1, "disagree": 0}}, "r²SCAN+rVV10 against rev-vdW-DF2": {"on_each_member's_sign": {"agree": 2, "disagree": 0}, "on_each_pair's_order": {"agree": 1, "disagree": 0}, "mean_difference": 0.03, "mean_absolute_difference_as_percent_of_the_mean_size": 3.8, "mean_absolute_difference_in_changes_between_members_as_percent_of_their_mean_size": 6.1}, "optB88-vdW against rev-vdW-DF2": {"on_each_member's_sign": {"agree": 2, "disagree": 0}, "on_each_pair's_order": {"agree": 1, "disagree": 0}, "mean_difference": 0.005, "mean_absolute_difference_as_percent_of_the_mean_size": 4.4, "mean_absolute_difference_in_changes_between_members_as_percent_of_their_mean_size": 21.2}, "RPBE against rev-vdW-DF2": {"on_each_member's_sign": {"agree": 2, "disagree": 0}, "on_each_pair's_order": {"agree": 1, "disagree": 0}, "mean_difference": -0.11, "mean_absolute_difference_as_percent_of_the_mean_size": 15.1, "mean_absolute_difference_in_changes_between_members_as_percent_of_their_mean_size": 72.7}}}, {"quantity": "the barrier, as the rise from the reactants to the highest of them, the top and the products, in eV", "methods_and_checks": ["Plane-wave PAW DFT. rev-vdW-DF2 made the structures and vibrations, from starts that learned potentials proposed, and r²SCAN+rVV10, optB88-vdW and RPBE are single points on those structures. optB88-vdW is close kin to rev-vdW-DF2, so their agreement shows little, and RPBE has no dispersion, so it binds large fragments too weakly. A star marks what is adsorbed. Each fragment is alone in its cell on a clean face, where a film that grows is crowded and rough. Energies are electronic, with no zero-point energy unless they say so. Against 15 barriers of small molecules on Ru, Rh, Ir and NiAl, derived from measurements (three are those of functionals that match molecular beams, one of them RPBE), the mean absolute error was 0.41 eV (46% of the mean size) in rev-vdW-DF2, 0.50 (55%) in r²SCAN+rVV10, 0.35 (39%) in optB88-vdW and 0.16 (18%) in RPBE. On average rev-vdW-DF2 put the 7 from the gas 0.56 eV (77%) too low, the 5 splittings on the surface 0.29 eV (31%) too low and the 3 recombinations 0.28 eV (22%) too high. In rev-vdW-DF2, 29 differences between them of over 0.2 eV (0.87 on average) were 58% off, and 86% had the right sign. So rev-vdW-DF2 missed our pass mark (0.2 eV and 25%, with differences under 50% off and 85% right in sign). RPBE met it. Trends between faces are barely tested. No measured case had a halogen, a precursor or a large ligand, or was on Mo or a silicide. In all 26 whole reactions that were checked against tabulated enthalpies (of metal halides, carbonyls and RuO₄), all four methods put the way from the gaseous precursor to the film too far uphill, by a mean 1.6 to 1.9 eV a molecule (47% to 57% of the mean size). Their spread doesn't show this error, and how it's shared among the steps is unknown."], "members": [{"member": "Al₃Sc(111)", "rev-vdW-DF2": 1.03, "r²SCAN+rVV10": 1.17, "optB88-vdW": 1.03, "RPBE": 0.95}, {"member": "ScSi(010)", "note": "On a rigid slab the saddle has no imaginary mode, so its lowest one is left out of the rates.", "rev-vdW-DF2": 1.14, "r²SCAN+rVV10": 1.23, "optB88-vdW": 1.13, "RPBE": 1.13}], "agreement": {"margin": 0.05, "all methods but RPBE": {"on_each_member's_sign": {"agree": 2, "disagree": 0}, "on_each_pair's_order": {"agree": 1, "disagree": 0}}, "all methods": {"on_each_member's_sign": {"agree": 2, "disagree": 0}, "on_each_pair's_order": {"agree": 1, "disagree": 0}}, "r²SCAN+rVV10 against rev-vdW-DF2": {"on_each_member's_sign": {"agree": 2, "disagree": 0}, "on_each_pair's_order": {"agree": 1, "disagree": 0}, "mean_difference": 0.115, "mean_absolute_difference_as_percent_of_the_mean_size": 10.6, "mean_absolute_difference_in_changes_between_members_as_percent_of_their_mean_size": 45.5}, "optB88-vdW against rev-vdW-DF2": {"on_each_member's_sign": {"agree": 2, "disagree": 0}, "on_each_pair's_order": {"agree": 1, "disagree": 0}, "mean_difference": -0.005, "mean_absolute_difference_as_percent_of_the_mean_size": 0.5, "mean_absolute_difference_in_changes_between_members_as_percent_of_their_mean_size": 9.1}, "RPBE against rev-vdW-DF2": {"on_each_member's_sign": {"agree": 2, "disagree": 0}, "on_each_pair's_order": {"agree": 1, "disagree": 0}, "mean_difference": -0.045, "mean_absolute_difference_as_percent_of_the_mean_size": 4.1, "mean_absolute_difference_in_changes_between_members_as_percent_of_their_mean_size": 63.6}}}]}